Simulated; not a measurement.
{"formula": "Sc3ZrPt4", "space_group": "I4/mmm", "property": "Bader charges", "method": {"name": "r²SCAN, with Bader's analysis of the density", "program": "our DFT code", "known_error": "In our tests on over 100 crystals, our DFT code's and VASP's mean charges of an element differed by 0.01 e in the median, and by about 0.3 e at most, in perchlorates, where our DFT code's match a calculation with all the electrons."}, "notes": ["A Bader charge is not an oxidation state: in a salt it's usually smaller, and in an alloy it also counts how the atoms share the space.", "Our own script averages the atoms' charges, and gives any maximum of the density on a bond between two like atoms of a non-metal or metalloid to those atoms.", "Electrons between the atoms, as in an electride, count as an atom's unless the density has a maximum there.", "The values leave out spin–orbit coupling."], "structure": {"cell": {"a": 4.677, "c": 13.18}, "sites": [["Sc", "2a", 0, 0, 0], ["Sc", "4e", 0, 0, 0.2486], ["Zr", "2b", 0, 0, 0.5], ["Pt", "8g", 0, 0.5, 0.1239]], "relaxed_in": "r²SCAN", "starting_structure": "a calculated one from the Alexandria database"}, "values": {"mean_charges_e": {"Sc": 1.68, "Zr": 1.8, "Pt": -1.71}, "mean_basin_volumes_Å3": {"Sc": 10.2, "Zr": 12.9, "Pt": 25.2}}, "ground_state": {"method": "r²SCAN", "program": "our DFT code", "energy_above_hull_meV_per_atom": 72, "magnetic_order": "none"}, "run_times": {"this_property": ["Our DFT code, r²SCAN single point with Bader charges (8 atoms, 800 k-points): 21 s on 4 vCPUs (AMD EPYC)."]}}